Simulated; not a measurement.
{"formula": "Sc4Pd2PtAg", "space_group": "R-3m", "property": "plasma frequency and Fermi velocity", "method": {"name": "r²SCAN", "program": "The DFT code and BoltzTraP2 26.3.1", "known_error": "In our tests on 28 metals, its plasma frequencies missed the measured ones by 13% in the median and were mostly too high, most of all in the magnets Fe and FeSn, at 1.7 and 2.6 times the measured."}, "notes": ["BoltzTraP2 interpolated the bands from 1030 irreducible k-points. The sums over the Fermi surface are at 300 K, without spin–orbit coupling. The plasma frequency is Drude's, unscreened. All electrons are taken to have one mean free path λ, which isn't calculated. Correlations that make electrons heavier are left out."], "values": {"plasma_frequency_eV": 4.72, "rms_fermi_velocity_1e5_m_per_s": 5.24, "resistivity_times_mean_free_path_1e-16_ohm_m2": 12.4, "lowest_plasma_frequency_eV": 4.7, "highest_plasma_frequency_eV": 4.75, "resistivity_times_mean_free_path_along_best_axis_1e-16_ohm_m2": 12.4, "resistivity_times_mean_free_path_along_worst_axis_1e-16_ohm_m2": 12.4}, "structure": {"cell": {"a": 4.691, "c": 23.039}, "sites": [["Sc", "6c", 0, 0, 0.1216], ["Sc", "6c", 0, 0, 0.372], ["Pd", "6c", 0, 0, 0.2486], ["Pt", "3a", 0, 0, 0], ["Ag", "3b", 0, 0, 0.5]], "relaxed_in": "r²SCAN", "starting_structure": "a calculated one from the Alexandria database"}, "ground_state": {"method": "r²SCAN", "program": "dft", "energy_above_hull_meV_per_atom": 14, "magnetic_order": "none"}, "notes_on_the_results": {"notes": ["The plasma frequency is 4.70 eV in the ab plane and 4.75 along c, with a root mean square of 4.72. On their own k-mesh, these sums have 0.57 states per eV and atom at the Fermi level."]}, "run_times": {"this_property": ["r²SCAN single point with band energies, 2 runs (8 atoms, 338 k-points): 16 s (bands at 144 k-points) and 21 s (bands at 58 k-points) on 4 vCPUs (AMD EPYC).", "r²SCAN single point with band energies, 5 runs (8 atoms, 338 k-points): from 13 s (bands at 320 k-points) to 22 s (bands at 1,030 k-points) on 16 vCPUs (AMD EPYC), summing to 80 s.", "BoltzTraP2, band interpolation and Boltzmann transport, 4 runs (8 atoms): from 7 s (5 bands, 58 irreducible k-points) to 12 s (6 bands, 1,030 irreducible k-points) on 4 vCPUs (AMD EPYC), summing to 35 s.", "Together these used 26 vCPU-minutes."]}}